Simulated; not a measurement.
{"conductor": "Ru (hcp)", "grain_boundary": "asymmetric 64° boundary (8 -9 1 12)/(3 2 -5 -18)", "guest": "C", "series": ["One C atom in each repeat of the asymmetric 64° boundary (8 -9 1 12)/(3 2 -5 -18) of Ru (hcp)"], "method_of_the_energies": "Plane-wave PAW DFT in our DFT code, at 0 K, without vibrations or spin–orbit coupling. The periodic cell has 288 atoms, and two boundaries about 16 Å apart, which an inversion makes alike. r²SCAN relaxed its atoms (to 0.015 eV/Å, on a coarser mesh, and without the program's test for saddles) and its third vector. The energies are single points on a mesh of 16 k-points in the whole zone, in a single layer along the normal, with a Gaussian smearing of 0.15 eV extrapolated to none, and with the search for lower electronic states on. Those in PBEsol and RPBE are on r²SCAN's structures, scaled evenly to each method's own bulk volume. The plane waves fade out smoothly around 540 eV in r²SCAN, 510 eV in PBEsol and 510 eV in RPBE. The segregation energy is the cost of moving the guest to the boundary from the perfect crystal, so a negative one favours the boundary. In the perfect crystal the guest has the lowest of 3 forms that r²SCAN relaxed, in holes that a learned potential proposed or in an atom's place. That cell is fixed, and has 144 sites and 66 k-points. Any of the host's atoms that are gained or lost count at the bulk's energy. The clean boundary has the same cutoffs and k-points.", "method_of_the_resistance": "Landauer transmission at zero bias between two semi-infinite perfect crystals, from plane-wave PAW DFT in our DFT code, in r²SCAN, PBEsol and LAK (the meta-GGA of Lebeda, Aschebrock and Kümmel), all on one structure. The junction's potential comes from a slab of 420 atoms, with about 15 Å or more of each crystal, k-points that span 38 Å or more, a Gaussian smearing of 0.1 eV and no search for lower electronic states. Each crystal's potential comes from a bulk run of its own. The plane waves fade out smoothly around 540 eV in r²SCAN, 510 eV in PBEsol and 570 eV in LAK. The conductance per area, G, is averaged over the electrons' energies at 300 K, with the atoms at rest, and is summed over 42 inequivalent k-points in r²SCAN, on a fixed mesh of 10×8. With G₁ and G₂ the perfect crystals' ballistic conductances, the specific resistance is 1/G − (1/G₁ + 1/G₂)/2, a formula that takes the arriving electrons' directions to be randomised. 1 fΩ m² is 10⁻¹⁵ Ω m². The junction is one boundary of the periodic cell, cut midway to the next on each side, and not relaxed again. The program's second, refined self-consistent run was left out.", "structure_found_by": "The clean boundary is the lowest that r²SCAN relaxed after a search on learned potentials. The learned potential PET-MAD relaxed one C atom in each of 186 of the boundary's holes, which gave 106 unlike sites that lie within 4 Å of its plane and beside a disturbed atom. This series takes that potential's three lowest, and others spread evenly over its ranks. This one was number 2 from the lowest, and r²SCAN relaxed it, with no annealing. The guests repeat with the cell.", "tests": "For three lone O and C atoms at such boundaries in Ru and Cu, finer meshes at the boundary changed the segregation energy by at most 0.025 eV (2.5%). A finer sum over k-points, with 15 Å of each crystal in place of 11, changed the added resistance by at most 3% of itself. Thicker grains weren't tested with a guest. Without one, grains about 1.7 times as thick changed the resistance by 7% in MoSi2, by 4% in Cu and by under 2% in seven other conductors. On 15 ordered grain boundaries in 11 conductors, 25 Å of each crystal in the slab changed the resistance by at most 0.5%. As a second code, SIESTA with TBtrans repeated 21 of our smaller general boundaries and faults in PBEsol, on the same structures and by the same formula. Of those, 9 had guests, and all were drawn at random. Our DFT code's whole resistance differed from SIESTA's by a median 0.9%, and by at most 19%.", "lab_check": "We found no usable measurement of what a known amount of an impurity adds to a boundary's resistance. On elemental metals' clean boundaries this method missed its lab check, as in earlier studies, since real polycrystals resisted up to several times as much. These energies haven't been compared with measurements.", "geometry": {"chosen": "At random, from the boundaries with unlike planes on the two sides that fit a small periodic cell, are turned by over 15° and lie over 10° from a symmetric one. It stands for a general boundary, but isn't a draw from a real film's.", "lower grain": {"plane": "(8 -9 1 12)", "along_x": "[-2 -5 7 -3]"}, "upper grain": {"plane": "(3 2 -5 -18)", "along_x": "[-5 -2 7 -3]"}, "disorientation_deg": 64, "that_smallest_equivalent_rotation's_axis_from_the_boundary's_normal_deg": 71, "largest_strain_of_either_grain_in_the_plane_percent": 0.09, "r²SCAN_lattice_constants_A": [2.704, 2.704, 4.262]}, "guests_per_nm2": 0.8, "segregation_energy_eV": {"r²SCAN": -1.48, "PBEsol": -1.57, "RPBE": -1.28}, "resistance": {"r²SCAN": {"specific_resistance_fOhm_m2": 0.711, "conductance_per_fOhm_m2": 0.7751, "perfect_crystal's_ballistic_conductance_per_fOhm_m2": {"lower grain": 1.69, "upper grain": 1.76}, "percent_of_channels_reflected": {"lower grain": 54.2, "upper grain": 56.0}, "percent_that_must_reflect_for_want_of_a_channel_at_the_same_wavevector_of_this_cell": {"lower grain": 2.0, "upper grain": 6.0}, "change_in_the_resistance_on_every_other_k_point_percent": 0.0}, "PBEsol": {"specific_resistance_fOhm_m2": 0.712, "conductance_per_fOhm_m2": 0.7727, "perfect_crystal's_ballistic_conductance_per_fOhm_m2": {"lower grain": 1.68, "upper grain": 1.75}, "percent_of_channels_reflected": {"lower grain": 54.1, "upper grain": 55.9}, "percent_that_must_reflect_for_want_of_a_channel_at_the_same_wavevector_of_this_cell": {"lower grain": 2.0, "upper grain": 6.0}, "change_in_the_resistance_on_every_other_k_point_percent": 0.1}, "LAK": {"specific_resistance_fOhm_m2": 0.717, "conductance_per_fOhm_m2": 0.7724, "perfect_crystal's_ballistic_conductance_per_fOhm_m2": {"lower grain": 1.7, "upper grain": 1.77}, "percent_of_channels_reflected": {"lower grain": 54.5, "upper grain": 56.4}, "percent_that_must_reflect_for_want_of_a_channel_at_the_same_wavevector_of_this_cell": {"lower grain": 2.0, "upper grain": 6.0}, "change_in_the_resistance_on_every_other_k_point_percent": -0.2}}, "its_range_across_methods_as_percent_of_their_mean": 0.9, "resistivity_that_one_such_boundary_across_a_line_every_10_nm_would_add_uOhm_cm": {"r²SCAN": 7.11, "PBEsol": 7.12, "LAK": 7.17}, "the_clean_boundary": {"r²SCAN_energy_J_m2": 2.11, "specific_resistance_fOhm_m2": {"r²SCAN": 0.692, "PBEsol": 0.692, "LAK": 0.699}}, "added_resistance": {"fOhm_m2": {"r²SCAN": 0.019, "PBEsol": 0.02, "LAK": 0.019}, "as_percent_of_the_clean": {"r²SCAN": 2.8, "PBEsol": 2.9, "LAK": 2.7}, "agreement": "Every method has the resistance rise.", "fOhm_m2_on_every_other_k_point": {"r²SCAN": 0.018, "PBEsol": 0.019, "LAK": 0.018}}, "the_boundary": {"about": "In r²SCAN, against the perfect crystal with as many atoms. An atom is disturbed if its dozen or so nearest neighbours lie, as a root mean square, over 0.26 Å from their places on either side. Those counts, the distances and the holes are of the host's atoms alone. A guest's neighbours reach to 1.25 times its shortest bond to another element, allowing for the atoms' sizes.", "guests": [{"height_over_the_boundary's_plane_A": 0.5, "neighbours_A": [["Ru", 2.05], ["Ru", 2.07], ["Ru", 2.09], ["Ru", 2.12], ["Ru", 2.14]], "Voronoi_volume_A3": 10.5, "Bader_charge_e": -0.78}], "the_guest_in_the_bulk": {"sort": "an added atom", "neighbours_A": [["Ru", 2.0], ["Ru", 2.0], ["Ru", 2.0], ["Ru", 2.0], ["Ru", 2.0], ["Ru", 2.0]], "Voronoi_volume_A3": 8.0, "Bader_charge_e": -0.9}, "farthest_that_a_host_atom_moved_A": 0.18, "with_the_guests": {"repeat's_area_A2": 124.5, "excess_volume_A3_per_A2": 0.3, "disturbed_atoms_per_nm2": 32.9, "thickness_of_their_layer_A": 5.4, "change_in_pairs_within_3.24_A_per_nm2": {"Ru–Ru": -14.5}, "shortest_distances_A": {"Ru–Ru": {"here": 2.31, "in_the_bulk": 2.64}}, "roomiest_hole's_distance_to_its_atoms_A": {"here": 2.23, "in_the_bulk": 1.89}}, "clean": {"repeat's_area_A2": 124.5, "excess_volume_A3_per_A2": 0.28, "disturbed_atoms_per_nm2": 32.9, "thickness_of_their_layer_A": 5.3, "change_in_pairs_within_3.24_A_per_nm2": {"Ru–Ru": -15.3}, "shortest_distances_A": {"Ru–Ru": {"here": 2.32, "in_the_bulk": 2.64}}, "roomiest_hole's_distance_to_its_atoms_A": {"here": 2.22, "in_the_bulk": 1.89}}}, "structure": {"repeat_in_the_plane_A": [[10.6408, 0.0, 0.0], [1.3638, 11.6981, 0.0]], "lower_crystal": {"fills_the_heights_below_A": 0.0, "vectors_A": [[-10.6408, 0.0, 0.0], [-1.3638, -11.6981, 0.0], [2.4041, -1.2175, 0.2169]], "atoms_A": [["Ru", 1.792, 7.584, -2.567], ["Ru", 1.282, 7.027, -0.036]]}, "atoms_between_A": [["Ru", 10.716, 4.66, 0.046], ["Ru", 3.68, 5.821, 0.176], ["Ru", 2.488, 3.446, 0.227], ["Ru", 6.097, 4.583, 0.379], ["Ru", 4.887, 2.223, 0.464], ["Ru", 8.492, 3.366, 0.629], ["Ru", 7.294, 1.017, 0.703], ["Ru", 10.871, 2.141, 0.827], ["Ru", 11.049, 11.498, 0.896], ["Ru", 2.667, 0.932, 1.056], ["Ru", 2.844, 10.295, 1.139], ["Ru", 6.422, 11.423, 1.274], ["Ru", 5.233, 9.066, 1.342], ["Ru", 8.838, 10.204, 1.487], ["Ru", 7.625, 7.859, 1.585], ["Ru", 11.238, 9.017, 1.685], ["Ru", 10.041, 6.63, 1.757], ["Ru", 3.011, 7.769, 1.884], ["Ru", 1.803, 5.415, 1.978], ["Ru", 4.216, 4.189, 2.11], ["Ru", 5.402, 6.555, 2.146], ["Ru", 7.782, 5.326, 2.338], ["Ru", 6.605, 2.963, 2.433], ["Ru", 10.223, 4.1, 2.571], ["Ru", 9.013, 1.737, 2.674], ["Ru", 1.953, 2.901, 2.76], ["Ru", 0.761, 0.549, 2.827], ["Ru", 4.422, 1.664, 3.038], ["Ru", 4.562, 11.031, 3.121], ["Ru", 6.96, 9.815, 3.319], ["Ru", 6.776, 0.474, 3.321], ["Ru", 10.536, 10.892, 3.448], ["Ru", 9.342, 8.579, 3.514], ["Ru", 1.139, 7.403, 3.616], ["Ru", 2.332, 9.728, 3.746], ["Ru", 4.706, 8.523, 3.866], ["Ru", 3.49, 6.204, 3.967], ["Ru", 7.147, 7.237, 4.121], ["Ru", 5.946, 4.913, 4.174], ["Ru", 9.525, 6.113, 4.223], ["Ru", 8.319, 3.732, 4.328], ["Ru", 3.654, 3.741, 4.501], ["Ru", 1.335, 4.838, 4.541], ["Ru", 2.467, 1.24, 4.685], ["Ru", 10.742, 2.55, 4.708], ["Ru", 6.115, 2.412, 5.018], ["Ru", 8.535, 1.085, 5.169], ["Ru", 4.853, 0.13, 5.223], ["Ru", 0.248, 0.054, 5.344], ["Ru", 8.697, 10.452, 5.423], ["Ru", 11.089, 9.356, 5.507], ["Ru", 6.368, 9.202, 5.708], ["Ru", 4.011, 10.429, 5.737], ["Ru", 2.917, 8.078, 5.798], ["Ru", 5.226, 6.852, 5.812], ["Ru", 11.319, 6.915, 5.997], ["Ru", 8.92, 7.915, 6.074], ["Ru", 10.0, 4.605, 6.146], ["Ru", 7.392, 5.368, 6.345], ["Ru", 3.868, 2.617, 6.507], ["Ru", 3.066, 5.428, 6.574], ["Ru", 8.331, 2.871, 6.78], ["Ru", 2.081, 0.821, 7.089], ["Ru", 1.409, 3.372, 7.105], ["Ru", 6.678, 0.625, 7.145], ["C", 9.153, 9.606, 7.337], ["Ru", 1.858, 10.417, 7.518], ["Ru", 6.936, 7.59, 7.591], ["Ru", 6.047, 3.181, 7.639], ["Ru", 10.347, 1.279, 7.816], ["Ru", 6.33, 10.355, 7.847], ["Ru", 4.397, 8.319, 7.963], ["Ru", 0.792, 5.794, 8.036], ["Ru", 10.721, 8.482, 8.082], ["Ru", 5.354, 5.706, 8.117], ["Ru", 4.398, 1.077, 8.351], ["Ru", 10.006, 11.086, 8.475], ["Ru", 9.731, 3.921, 8.561], ["Ru", 3.587, 3.746, 8.722], ["Ru", 8.996, 6.449, 8.759], ["Ru", 4.012, 10.762, 8.887], ["Ru", 7.905, 1.945, 9.096], ["Ru", 3.033, 6.313, 9.116], ["Ru", 8.288, 9.108, 9.172], ["Ru", 1.886, 1.756, 9.382], ["Ru", 7.287, 4.548, 9.465], ["Ru", 2.305, 8.822, 9.559], ["Ru", 7.621, 11.662, 9.687], ["Ru", 1.292, 4.21, 9.895], ["Ru", 1.564, 11.431, 9.929], ["Ru", 6.547, 7.096, 10.0], ["Ru", 5.52, 2.559, 10.149], ["Ru", 11.165, 6.896, 10.247], ["Ru", 5.895, 9.642, 10.33], ["Ru", 10.17, 2.259, 10.451], ["Ru", 4.831, 5.12, 10.593], ["Ru", 10.529, 9.448, 10.607], ["Ru", 3.802, 0.546, 10.786], ["Ru", 9.465, 4.904, 10.88], ["Ru", 4.188, 7.712, 10.976], ["Ru", 8.457, 0.29, 11.039], ["Ru", 8.791, 7.456, 11.246], ["Ru", 3.153, 3.113, 11.248], ["Ru", 3.466, 10.261, 11.412], ["Ru", 7.752, 2.906, 11.513], ["Ru", 2.437, 5.72, 11.65], ["Ru", 8.098, 10.028, 11.699], ["Ru", 1.412, 1.126, 11.882], ["Ru", 7.076, 5.46, 11.95], ["Ru", 1.747, 8.294, 12.075], ["Ru", 6.048, 0.909, 12.147], ["Ru", 0.709, 3.712, 12.337], ["Ru", 6.378, 8.062, 12.387], ["Ru", 11.709, 10.855, 12.502], ["Ru", 5.361, 3.49, 12.604], ["Ru", 10.673, 6.302, 12.756], ["Ru", 5.696, 10.621, 12.785], ["Ru", 9.64, 1.727, 12.95], ["Ru", 4.663, 6.08, 13.035], ["Ru", 9.983, 8.875, 13.138], ["Ru", 3.643, 1.498, 13.256], ["Ru", 8.96, 4.313, 13.394], ["Ru", 3.981, 8.64, 13.454], ["Ru", 9.296, 11.445, 13.595], ["Ru", 2.957, 4.087, 13.69], ["Ru", 8.272, 6.896, 13.819], ["Ru", 3.289, 11.215, 13.886], ["Ru", 7.243, 2.322, 14.04], ["Ru", 2.259, 6.666, 14.103], ["Ru", 7.583, 9.469, 14.245], ["Ru", 1.239, 2.094, 14.333], ["Ru", 6.55, 4.914, 14.476], ["Ru", 1.573, 9.237, 14.547], ["Ru", 5.53, 0.34, 14.678], ["Ru", 0.548, 4.681, 14.772], ["Ru", 5.863, 7.485, 14.906], ["Ru", 10.155, 0.105, 14.963], ["Ru", 4.838, 2.922, 15.128], ["Ru", 10.494, 7.262, 15.192], ["Ru", 5.179, 10.059, 15.338], ["Ru", 9.472, 2.692, 15.406], ["Ru", 4.146, 5.504, 15.563], ["Ru", 9.809, 9.823, 15.624], ["Ru", 3.118, 0.931, 15.766]], "upper_crystal": {"fills_the_heights_above_A": 15.806, "vectors_A": [[-10.6408, 0.0, 0.0], [-1.3638, -11.6981, 0.0], [-1.0267, -4.5604, 0.2167]], "atoms_A": [["Ru", 3.121, 0.939, 15.77], ["Ru", 1.925, -0.481, 13.892]]}}, "run_times": ["relaxations of the guest in the boundary's holes, on the learned potential PET-MAD (288 atoms): 1,376 s on 32 vCPUs (AMD EPYC).", "r²SCAN relaxation of the boundary with its guest, in our DFT code (288 atoms): 27 s on one H200.", "r²SCAN single points of the grains' perfect crystals, in our DFT code, 2 runs (2 atoms): 10 to 17 s each on one H200.", "r²SCAN relaxation of the clean boundary, in our DFT code (286 atoms): 11 s on one H200.", "relaxations of the guest in the perfect crystal's holes, on the learned potential PET-MAD (145 atoms): 63 s on 16 vCPUs (Intel Xeon).", "r²SCAN relaxation of the guest in the perfect crystal, in our DFT code, 3 runs (144 to 145 atoms): 190 to 307 s each on 16 vCPUs (AMD EPYC).", "r²SCAN single point of the perfect supercell, in our DFT code (144 atoms): 56 s on 16 vCPUs (AMD EPYC).", "r²SCAN single point of the guest in the perfect crystal, in our DFT code (145 atoms): 96 s on one H200.", "r²SCAN single point of the perfect supercell, in our DFT code (144 atoms): 72 s on one H200.", "PBEsol relaxation of the bulk, in our DFT code (2 atoms): 8 s on 16 vCPUs (AMD EPYC).", "PBEsol single point of the guest in the perfect crystal, in our DFT code (145 atoms): 54 s on one H200.", "PBEsol single point of the perfect supercell, in our DFT code (144 atoms): 40 s on one H200.", "RPBE relaxation of the bulk, in our DFT code (2 atoms): 9 s on 16 vCPUs (AMD EPYC).", "RPBE single point of the guest in the perfect crystal, in our DFT code (145 atoms): 67 s on one H200.", "RPBE single point of the perfect supercell, in our DFT code (144 atoms): 44 s on one H200.", "r²SCAN single point of the bicrystal with its guests, in our DFT code (288 atoms): 126 s on one H200.", "PBEsol single point of the bicrystal with its guests, in our DFT code (288 atoms): 62 s on one H200.", "PBEsol single points of the grains' perfect crystals, in our DFT code (2 atoms): 16 s on one H200.", "RPBE single point of the bicrystal with its guests, in our DFT code (288 atoms): 59 s on one H200.", "RPBE single points of the grains' perfect crystals, in our DFT code (2 atoms): 11 s on one H200.", "r²SCAN single point of the bicrystal, in our DFT code (286 atoms): 116 s on one H200.", "PBEsol single point of the bicrystal, in our DFT code (286 atoms): 81 s on one H200.", "RPBE single point of the bicrystal, in our DFT code (286 atoms): 64 s on one H200.", "r²SCAN transmission in our DFT code, 2 runs (419 to 420 atoms): 437 to 443 s each on one H200.", "PBEsol transmission in our DFT code, 2 runs (419 to 420 atoms): 383 to 388 s each on one H200.", "LAK transmission in our DFT code, 2 runs (419 to 420 atoms): 487 to 507 s each on one H200.", "r²SCAN relaxation of the boundary with its guests taken out again, in our DFT code (286 atoms): 29 s on one H200."]}